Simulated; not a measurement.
{"what": "the Al 2p and O 1s XPS lines at a defect", "defect": "Al in place of Si", "place": "3.0 Å from the electrode's outer plane at interface 1, in the amorphous SiO₂", "stack": "amorphous SiO₂ between W(110) electrodes with 1.8 more O per nm²", "series": ["XPS lines: Impurities in place of the oxide's cation at interface 1, in a stack of amorphous SiO₂ between W(110) electrodes with 1.8 more O per nm², by the element"], "model": "The clean cell has 210 atoms and an area of 114 Å², with sides of 10.4 and 11.0 Å. It repeats the electrode and the oxide with no vacuum, so it's a shorted capacitor with two interfaces, whose outer planes of metal are 19.6 Å apart. The electrode is 5 atomic planes of bcc W(110). It has r²SCAN's lattice. The oxide has 2 O atoms beyond its formula for each interface. The learned potential PET-MAD melted the oxide and cooled it over 19 ps to its bulk's density, with springs that kept the electrode whole, the silica fully bonded and the layers from mixing. r²SCAN took the lowest of 2 such stacks, tried 28 local disturbances on it (none of the last round lowered it by over 0.06 eV), and relaxed its atoms and period. It is one model, and a real interface has many structures. A barrier comes from a straight line through the oxide's inner potentials, extended towards the metal, though in a glass they can bend. ", "method": "XPS binding energies by ΔSCF in VASP 6.6.1, with plane waves to 420 eV and PAW potentials, in the meta-GGA r²SCAN, the meta-GGA LAK and the GGA PBEsol, each self-consistent. A binding energy is the total energy with one core electron taken from one atom, less the ground state's, with the atoms held. The valence electrons relax about the hole. The hole is spherical and has no spin, and the other core electrons are frozen, so there are no multiplets, spin–orbit splittings, satellites or widths. The structures were relaxed beforehand in our DFT code's r²SCAN. The runs have the one k-point (¼, ¼, 0), 0.2 eV of Gaussian smearing and no spin. The electron goes to the Fermi level, so the cell stays neutral. The hole's periodic images are removed by this study's own model of a Gaussian charge between grounded plates, with the oxide's calculated optical permittivity. The metal's electrons screen the hole, partly on its own atom, whose gain is counted in the bands within about 1 eV of the Fermi level. Holes are made only in the metal and within about 5.5 Å of it, since in so small a cell a further one and its images can pull the oxide's conduction band down to the Fermi level. The defect has the lowest form that a search found near its site, from starts that were built by rule or proposed by learned potentials. It's named as it was built, and its bonds show what it became. Only a few of the added and near atoms have a hole. Most near ones were picked for a bond to an added atom or for the largest change of their potential in our DFT code, so they aren't typical. The Fermi level sets its charge. Its own images are removed by that model too, with the static permittivity and a charge that is fitted to the far atoms' levels. The PAW files are Al_GW, O, Si_GW and W_sv_GW. Where mixing didn't settle, a run went on by direct minimisation, and any error from FEXCP is that first try's.", "known_errors": "Against measurements, this study's HSE06 values (r²SCAN's at metals) were off on average by 0.32 eV (28.4%) in 55 shifts of atoms at interfaces or defects (with the right sign in 50 of the 51 of 0.3 eV or more), 0.33 eV (12.1%) in 16 shifts between layers (with the right sign in 16 of the 16 of 0.3 eV or more) and 0.42 eV (42% of a typical shift of 1 eV) in 38 lines counted from another element's or from a metal's Fermi level. Our marks are 25% with nine right signs in ten for each of the first two groups, and 0.5 eV for the third. By those, the first misses. Without GeO₂'s values, whose miss led us to change Ge's PAW file, the first group was 0.29 eV (26.6%) off, and the first misses. 49 more measured values have no calculated one. A measured peak's assignment to a bonding is itself often inferred, and some were measured on another shell, as Ga's and Ge's 3d. Of the shifts in the first two groups, O's 12 were 0.50 eV (32.1%) off. As a test of the frozen core, HSE06's shifts between gas molecules were set against all-electron ΔSCF in PySCF: Al 2p was, on average over 2 shifts, 0.15 eV (12%) off; O 1s was, on average over 15 shifts, 0.02 eV (1%) off. The oxide's binding energies include this model's interface dipole, and are probably too high: against 18 measurements, such stacks' barriers for electrons in our DFT code's HSE06 were 0.8 eV off on average (25%) with oxidised interfaces and 1.3 eV (42%) with stoichiometric ones, mostly too low. In r²SCAN, in two stacks on Ru, a 4 × 4 mesh of k-points lowered the metal's line by 0.12 to 0.13 eV, which can be most of a metal atom's shift, and six of the oxide's by up to 0.06 eV (6% of a shift of 1 eV). In four stacks, twice the area moved eight of the oxide's lines by −0.07 to +0.12 eV. It raised most those whose hole draws part of an electron into the oxide, as happens where the barrier is low. ", "notes": ["With the defect, 13 bonds beyond the defect's own atoms have formed or broken, so the changes include a rearrangement of the stack."], "conventions": "A shift is positive where the binding energy is higher, and counts from a layer's mean line in the clean stack: O 1s from that of the amorphous SiO₂. A mean line is that of the layer's regular inner atoms, with their mean initial state and the mean screening of up to three of them. In the oxide they are those 3 to 5.5 Å from the metal, which screens them more than it would a thick film, and so unevenly that this zero is uncertain by a few tenths of an eV. A shift's initial-state part is that of the core's Kohn–Sham level in the ground state, and its final-state part is the rest, which comes from how the hole is screened. Each binding energy is calculated as a difference from the same line in a gas, and put on an absolute scale by the measured Al 2p at 79.33 eV in Al(C₅H₇O₂)₃ (as given in Schaaf, Lawrence Berkeley Laboratory preprint LBL-4176, 1975, on an old scale that is probably about 0.2 eV low) and O 1s at 539.9 eV in H₂O (as given in Huang, J. Chem. Theory Comput., 20, 7990, 2024). A shift uses no measured value. Bader charges are our DFT code's, in r²SCAN, without the hole. Atoms keep their numbers in the clean stack. A depth counts from the plane that divides two layers, which an interface's own atoms can lie on either side of. Added atoms follow the last. A change is an atom's binding energy with the defect, less its own in the clean stack. Places in Å count from the defect's centre, with z across the layers.", "mean_lines_of_the_clean_stack": [{"line": "O 1s", "layer": "amorphous SiO₂", "inner_atoms": 26, "of_which_a_hole_counts_in_the_mean": 3, "shift_eV": "the zero", "O 1s binding energy from the Fermi level, eV": {"r²SCAN": 532.63, "LAK": 532.67, "PBEsol": 532.64}, "standard_deviation_of_their_initial_state_shifts_in_PBEsol_eV": 0.15, "part of the line that is screening by the other layers, in the continuum model, eV": -0.63}], "the_same_atoms_in_the_clean_stack": [{"atom": "O139", "place": "4.1 Å into the amorphous SiO₂ from the electrode's outer plane at interface 1", "bonds_angstrom": {"Si142": 1.609, "Si163": 1.611}, "bond_angles_degrees": [142], "bader_charge": -1.68, "O 1s shift, eV": {"r²SCAN": 0.15, "LAK": 0.15, "PBEsol": 0.15}, "parts_of_PBEsol's_shift_eV": {"initial_state": 0.13, "final_state": 0.02}, "O 1s binding energy from the Fermi level, eV": {"r²SCAN": 532.78, "LAK": 532.83, "PBEsol": 532.79}, "its_gain_of_electrons_with_the_hole_in_r²SCAN": 0.0}, {"atom": "O83", "place": "3.1 Å into the amorphous SiO₂ from the electrode's outer plane at interface 1", "bonds_angstrom": {"Si107": 1.593, "Si142": 1.597}, "bond_angles_degrees": [163], "bader_charge": -1.69, "O 1s shift, eV": {"r²SCAN": -0.02, "LAK": 0.0, "PBEsol": -0.02}, "parts_of_PBEsol's_shift_eV": {"initial_state": 0.14, "final_state": -0.16}, "O 1s binding energy from the Fermi level, eV": {"r²SCAN": 532.61, "LAK": 532.67, "PBEsol": 532.62}, "its_gain_of_electrons_with_the_hole_in_r²SCAN": 0.0}], "with_the_defect": [{"place": "3.0 Å into the amorphous SiO₂ from the electrode's outer plane at interface 1", "new_bonds_angstrom": {"W69–O120": 2.04, "W70–O120": 2.03, "W71–O138": 2.21, "W72–Si183": 2.99, "W74–O189": 2.0, "W75–O138": 2.47, "W78–O189": 2.14, "O83–Al211": 1.74, "O109–Al211": 1.83, "O139–Al211": 1.72, "O189–Al211": 1.81}, "broken_bonds_angstrom": {"W68–O109": 3.64, "W71–O155": 3.56, "W72–O109": 3.26, "W73–O120": 3.23, "W77–O189": 3.38, "Si143–Si183": 2.79}, "atoms_with_a_hole": [{"atom": "Al211", "which": "added", "place": "3.0 Å into the amorphous SiO₂ from the electrode's outer plane at interface 1", "bonds_angstrom": {"O139": 1.723, "O83": 1.735, "O189": 1.812, "O109": 1.832}, "bader_charge": 2.59, "Al 2p binding energy from the Fermi level, eV": {"r²SCAN": 74.94, "LAK": 74.93, "PBEsol": 74.99}, "its_gain_of_electrons_with_the_hole_in_r²SCAN": 0.04}, {"atom": "O139", "which": "bonded to the added Al", "place": "4.2 Å into the amorphous SiO₂ from the electrode's outer plane at interface 1", "bonds_angstrom": {"Si163": 1.603, "Al211": 1.723}, "bond_angles_degrees": [123], "bader_charge": -1.68, "O 1s shift, eV": {"r²SCAN": -1.29, "LAK": -1.29, "PBEsol": -1.23}, "parts_of_PBEsol's_shift_eV": {"initial_state": -1.13, "final_state": -0.1}, "O 1s binding energy from the Fermi level, eV": {"r²SCAN": 531.33, "LAK": 531.38, "PBEsol": 531.41}, "its_gain_of_electrons_with_the_hole_in_r²SCAN": 0.0, "change_eV": {"r²SCAN": -1.44, "LAK": -1.45, "PBEsol": -1.38}, "parts_of_PBEsol's_change_eV": {"initial_state": -1.26, "final_state": -0.12}}, {"atom": "O83", "which": "bonded to the added Al", "place": "3.6 Å into the amorphous SiO₂ from the electrode's outer plane at interface 1", "bonds_angstrom": {"Si107": 1.585, "Al211": 1.735}, "bond_angles_degrees": [142], "bader_charge": -1.67, "O 1s shift, eV": {"r²SCAN": -1.1, "LAK": -1.1, "PBEsol": -1.04}, "parts_of_PBEsol's_shift_eV": {"initial_state": -0.86, "final_state": -0.18}, "O 1s binding energy from the Fermi level, eV": {"r²SCAN": 531.53, "LAK": 531.57, "PBEsol": 531.61}, "its_gain_of_electrons_with_the_hole_in_r²SCAN": 0.0, "change_eV": {"r²SCAN": -1.08, "LAK": -1.1, "PBEsol": -1.01}, "parts_of_PBEsol's_change_eV": {"initial_state": -1.01, "final_state": 0.0}}], "near_atoms_angstrom": {"Al211": [0.0, 0.0, 0.0], "O139": [0.13, 1.24, 1.19], "O83": [-1.18, -1.14, 0.55], "O189": [-0.5, -0.17, -1.73], "O109": [1.69, 0.07, -0.71], "Si163": [1.53, 1.78, 1.75], "O120": [-0.63, 2.47, -1.82], "Si107": [-2.57, -1.8, 0.16], "W73": [1.34, 0.15, -2.91], "Si183": [3.0, 1.17, -0.68], "O104": [2.46, 2.25, 0.48], "O127": [2.31, 0.62, 2.54], "O141": [-0.08, -2.99, -1.85], "W74": [-1.47, 1.0, -3.04], "W78": [-1.21, -1.74, -3.0], "O146": [-2.74, -2.09, -1.5], "O108": [-3.86, -0.87, 0.48]}, "PBEsol's initial-state changes of the near atoms' lines, with no hole, eV": {"O139 1s": -1.26, "O83 1s": -1.01, "O189 1s": 0.61, "O109 1s": -1.25, "Si163 2p": -0.7, "O120 1s": 0.23, "Si107 2p": -0.45, "W73 4f": -0.26, "Si183 2p": -0.49, "O104 1s": -0.54, "O127 1s": -0.35, "O141 1s": 0.12, "W74 4f": 0.23, "W78 4f": 0.39, "O146 1s": -0.33, "O108 1s": -0.23}}], "agreement_of_the_functionals_on_the_changes": {"margin": 0.1, "all methods": {"on_each_atom's_sign": {"agree": 2, "disagree": 0}, "on_each_pair's_order": {"agree": 1, "disagree": 0}}, "LAK against r²SCAN": {"on_each_atom's_sign": {"agree": 2, "disagree": 0}, "on_each_pair's_order": {"agree": 1, "disagree": 0}, "mean_difference": -0.015, "mean_absolute_difference_as_percent_of_the_mean_size": 1.2, "mean_absolute_difference_in_changes_between_atoms_as_percent_of_their_mean_size": 2.8}, "PBEsol against r²SCAN": {"on_each_atom's_sign": {"agree": 2, "disagree": 0}, "on_each_pair's_order": {"agree": 1, "disagree": 0}, "mean_difference": 0.065, "mean_absolute_difference_as_percent_of_the_mean_size": 5.2, "mean_absolute_difference_in_changes_between_atoms_as_percent_of_their_mean_size": 2.8}}, "median minutes for one hole on 32 CPUs, with each functional starting from the last one's orbitals": {"PBEsol": 13.4, "r²SCAN": 5.5, "LAK": 5.9}, "run_times": ["single points of the ground state in VASP, in PBEsol, then r²SCAN, then LAK, 2 runs (210 atoms): 1,596 to 1,959 s each on 32 vCPUs (Intel Xeon).", "single points with a core hole in VASP, in PBEsol, then r²SCAN, then LAK, 8 runs (210 atoms): 982 to 2,283 s each on 32 vCPUs (AMD EPYC, Intel Xeon)."]}